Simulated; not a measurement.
{"formula": "Ba8La", "space_group": "I4/mmm", "property": "Bader charges", "method": {"name": "r²SCAN, with Bader's analysis of the density", "program": "our DFT code", "known_error": "In our tests on over 100 crystals, our DFT code's and VASP's mean charges of an element differed by 0.01 e in the median, and by about 0.3 e at most, in perchlorates, where our DFT code's match a calculation with all the electrons."}, "notes": ["Sites are numbered by element in the order of the structure's list, and are given only where an element's atoms differ by 0.05 e or more.", "A Bader charge is not an oxidation state: in a salt it's usually smaller, and in an alloy it also counts how the atoms share the space.", "Our own script averages the atoms' charges, and gives any maximum of the density on a bond between two like atoms of a non-metal or metalloid to those atoms.", "Electrons between the atoms, as in an electride, count as an atom's unless the density has a maximum there.", "The remaining notes are on the crystal's structure and ground state.", "r²SCAN can give a metal moments that are too large, or that the real one lacks, and can choose the wrong order."], "structure": {"cell": {"a": 13.661, "c": 6.046}, "sites": [["Ba", "8h", 0.3412, 0.3412, 0], ["Ba", "8i", 0.3252, 0, 0], ["La", "2a", 0, 0, 0]], "relaxed_in": "r²SCAN", "starting_structure": "a calculated one from the Alexandria database"}, "values": {"mean_charges_e": {"Ba": 0.19, "La": -1.53}, "charges_of_unlike_sites_e": {"Ba1": 0.23, "Ba2": 0.16}, "mean_basin_volumes_Å3": {"Ba": 59.3, "La": 90.0}}, "ground_state": {"method": "r²SCAN", "program": "our DFT code", "energy_above_hull_meV_per_atom": 54, "magnetic_order": "ferromagnetic"}, "notes_on_the_results": {"notes": ["The remaining notes are on the crystal's structure and ground state.", "Started from a learned potential's guess instead, DFT relaxes the crystal into another form, with space group Imm2 and 61.86 Å³ per atom, which is 4 meV per atom lower."]}, "run_times": {"this_property": ["Our DFT code, r²SCAN single point with Bader charges (9 atoms, 160 k-points, spin-polarised): 59 s on 16 vCPUs (AMD EPYC)."]}}